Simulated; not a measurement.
{"formula": "PdC6N2H18Cl2", "space_group": "C2/m", "property": "Bader charges", "method": {"name": "r²SCAN+rVV10, with Bader's analysis of the density", "program": "our DFT code", "known_error": "In our tests on over 100 crystals, our DFT code's and VASP's mean charges of an element differed by 0.01 e in the median, and by about 0.3 e at most, in perchlorates, where our DFT code's match a calculation with all the electrons."}, "notes": ["Sites are numbered by element in the order of the structure's list, and are given only where an element's atoms differ by 0.05 e or more.", "A Bader charge is not an oxidation state: in a salt it's usually smaller, and in an alloy it also counts how the atoms share the space.", "Our own script averages the atoms' charges, and gives any maximum of the density on a bond between two like atoms of a non-metal or metalloid to those atoms.", "The remaining notes are on the crystal's structure and ground state.", "In a crystal of molecules, the gap in r²SCAN+rVV10 was typically 35 to 45% narrower than by G₀W₀ in our tests."], "values": {"mean_charges_e": {"N": -1.06, "H": 0.11, "Pd": 0.71, "C": 0.11, "Cl": -0.59}, "charges_of_unlike_sites_e": {"H1": 0.04, "H2": 0.02, "H3": 0.0, "H4": 0.0, "H5": 0.43, "C1": 0.34, "C2": -0.03, "C3": 0.03}, "mean_basin_volumes_Å3": {"N": 11.3, "H": 6.3, "Pd": 18.1, "C": 8.7, "Cl": 31.0}}, "structure": {"cell": {"a": 8.785, "b": 8.177, "c": 7.469, "beta": 92.6}, "sites": [["N", "4i", 0.1951, 0, 0.8613], ["H", "4i", 0.3711, 0, 0.2804], ["H", "8j", 0.0953, 0.1079, 0.6323], ["H", "8j", 0.1225, 0.3928, 0.4022], ["H", "8j", 0.2019, 0.1076, 0.3192], ["H", "8j", 0.2399, 0.4006, 0.1021], ["Pd", "2a", 0, 0, 0], ["C", "4i", 0.1645, 0, 0.6655], ["C", "4i", 0.2695, 0, 0.359], ["C", "4i", 0.3084, 0, 0.5596], ["Cl", "4g", 0, 0.2816, 0]], "relaxed_in": "r²SCAN+rVV10", "starting_structure": "a measured one from the Crystallography Open Database"}, "ground_state": {"method": "r²SCAN+rVV10", "program": "our DFT code", "energy_above_hull_meV_per_atom": 90, "magnetic_order": "none"}, "notes_on_the_results": {"notes": ["The remaining notes are on the crystal's structure and ground state.", "Its volume ends 6% smaller than in the measured structure from which it began. The calculation leaves out thermal and zero-point expansion."]}, "run_times": {"this_property": ["Our DFT code, r²SCAN+rVV10 single point with Bader charges (29 atoms, 144 k-points): 15 s on 16 vCPUs (Intel Xeon)."]}}